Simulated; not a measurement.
{"formula": "TiSi2O6", "space_group": "Pbca", "property": "vacancy", "of": {"defect": "Si vacancy", "charge": 0}, "method": {"name": "r²SCAN supercell, relaxed in a fixed cell", "program": "dft", "known_error": "In 25 pure metals the vacancy's energy was 0.3 eV from the measured one on average and up to 1.1 eV off, and five vacancies other than O's in compounds with a gap were 0.2 to 1.1 eV too low; no alloy or metallic compound was checked, and of magnetic compounds only two oxides, whose O vacancies were 0.3 and 0.9 eV too high."}, "notes": ["Only the neutral defect was calculated, though in a crystal with a gap a charged one may cost less.", "An element's sites are numbered in the order in which the structure lists them.", "The remaining notes are on the crystal's structure and ground state.", "In a wide-gap oxide of Ti, V, Nb, Ta, Mo or W, the gap in r²SCAN is typically 0 to 15% below the measured edge of absorption, by our tests."], "caution": "Some of these results are doubtful; see the notes after them.", "values": {"formation_energy_with_its_atom_put_in_its_element_eV": null, "element_as": null, "change_of_net_moment_muB": null}, "structure": {"cell": {"a": 4.831, "b": 18.908, "c": 11.119}, "sites": [["Ti", "8c", 0.0188, 0.1257, 0.0108], ["Si", "8c", 0.1526, 0.7401, 0.8309], ["Si", "8c", 0.2815, 0.5074, 0.6705], ["O", "8c", 0.1071, 0.5124, 0.7954], ["O", "8c", 0.1912, 0.6839, 0.3964], ["O", "8c", 0.2023, 0.5724, 0.5829], ["O", "8c", 0.1707, 0.2331, 0.7071], ["O", "8c", 0.2442, 0.6779, 0.9221], ["O", "8c", 0.2181, 0.0672, 0.1051]], "relaxed_in": "r²SCAN", "starting_structure": "a calculated one from the Materials Project"}, "ground_state": {"method": "r²SCAN", "program": "dft", "energy_above_hull_meV_per_atom": 57, "magnetic_order": "none"}, "notes_on_the_results": {"notes": ["Those differ slightly, which adds to the error of any difference between the runs, and can by itself fail a check.", "Its energy isn't settled. Of the 103 atoms over 5.0 Å away, it moves 7 by more than the 0.5 Å that is allowed. The largest such move is O's 0.81 Å, so the supercell may be too small for it, or the crystal unstable. In a supercell of 144 atoms that repeats every 9.7 Å, the calculation gave 12.26 eV for the vacancy on Si1, against Si (space group Fd-3m). The cell's net moment changed by 2.00 μB. A lone vacancy's energy in this crystal may be very different, so nothing here counts as a value. A learned potential (PET-OMat) gave DFT its first guess. Ten further starting structures for DFT, on one of the sites, had a new bond or two between the vacancy's anions, or one anion moved into the empty site. Those gave no clearly lower form.", "The remaining notes are on the crystal's structure and ground state.", "The crystal's relaxation moved far from the starting structure.", "Another structure of this formula, one from the Materials Project in space group C2/c, lies 33 meV per atom below the crystal."]}, "run_times": {"this_property": ["Choice of a supercell: 2 s on 16 vCPUs (AMD EPYC).", "The learned potential PET-OMat, relaxations of a supercell with a vacancy (143 atoms, 2 defect positions): 6.3 min on 16 vCPUs (AMD EPYC).", "r²SCAN relaxation in a fixed cell, 18 runs (4 k-points): from 62 s (143 atoms, 13 steps) to 12 min (143 atoms, spin-polarised, 22 steps) on 16 vCPUs, summing to 75 min.", "r²SCAN single point, 31 runs: from 25 s (72 atoms, 16 k-points) to 3.5 min (143 atoms, 4 k-points, spin-polarised) on 16 vCPUs, summing to 47 min.", "r²SCAN single point (72 atoms, 8 k-points): 38 s on 4 vCPUs (Intel Xeon).", "r²SCAN single point, 2 runs (143 atoms, 4 k-points, spin-polarised): 4.3 to 5.9 min each on 16 vCPUs (Intel Xeon).", "Together these used 37 vCPU-hours.", "Its runs, timed or not, include those on the perfect crystal, but not any shared ones behind its element's energy."]}}